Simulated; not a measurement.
{"formula": "EuPtSi", "space_group": "P2_13", "property": "plasma frequency and Fermi velocity", "method": {"name": "r²SCAN", "program": "The DFT code and BoltzTraP2 26.3.1", "known_error": "In our tests on 28 metals, its plasma frequencies missed the measured ones by 13% in the median and were mostly too high, most of all in the magnets Fe and FeSn, at 1.7 and 2.6 times the measured."}, "notes": ["BoltzTraP2 interpolated the bands from 121 irreducible k-points. The sums over the Fermi surface are at 300 K, without spin–orbit coupling. The plasma frequency is Drude's, unscreened. All electrons are taken to have one mean free path λ, which isn't calculated. Correlations that make electrons heavier are left out.", "These are the figures of the magnetic order that is given, and can change much with that order.", "The remaining notes are on the crystal's structure and ground state.", "r²SCAN puts Eu's filled 4f levels too high, which narrows the gap of a compound of divalent Eu or closes it, and its volume can be 5% too small.", "r²SCAN can choose the wrong magnetic order in a metal."], "caution": "The crystal's structure or ground state is in some doubt; see the notes after the results.", "values": {"plasma_frequency_eV": 2.23, "rms_fermi_velocity_1e5_m_per_s": 3.12, "resistivity_times_mean_free_path_1e-16_ohm_m2": 38.3, "spin_polarisation_of_current_percent": -46}, "structure": {"cell": {"a": 6.419}, "sites": [["Eu", "4a", 0.1241, 0.1241, 0.1241], ["Pt", "4a", 0.8336, 0.8336, 0.8336], ["Si", "4a", 0.4153, 0.4153, 0.4153]], "relaxed_in": "r²SCAN", "starting_structure": "a calculated one from the Materials Project"}, "ground_state": {"method": "r²SCAN", "program": "dft", "energy_above_hull_meV_per_atom": 0, "magnetic_order": "ferromagnetic", "kind_of_order_is_decided_in_this_method": false}, "notes_on_the_results": {"notes": ["The mean plasma frequency is 1.16 eV for the majority spin and 1.91 eV for the minority spin, which add in squares. In these sums the two spins have 0.35 and 0.08 states per eV and atom, with root-mean-square velocities of 1.80 and 6.15 × 10⁵ m/s. With one relaxation time, the current's spin polarisation is 46%, in favour of the minority spin.", "The remaining notes are on the crystal's structure and ground state.", "Learned potentials relaxed some other structures of this formula and put them higher, and DFT didn't calculate them, so one may still be lower.", "The magnetic order is undecided, since the lowest states are too close to rank with confidence.", "Spin–orbit coupling takes the ground state's density of states at the Fermi level from 0.50 to 1.16 per eV per atom. So large a change may come from a sharp peak, and is then unreliable."]}, "run_times": {"this_property": ["r²SCAN single point with band energies, 5 runs (12 atoms, 432 k-points, spin-polarised): from 22 s (bands at 22 k-points) to 97 s (bands at 320 k-points) on 16 vCPUs (AMD EPYC), summing to 4.7 min.", "BoltzTraP2, band interpolation and Boltzmann transport, 3 runs (12 atoms, 41 bands): from 11 s (60 irreducible k-points) to 13 s (22 irreducible k-points) on 4 vCPUs (AMD EPYC), summing to 35 s.", "Together these used 78 vCPU-minutes."]}}